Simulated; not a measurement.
{"formula": "Hf4Ni3P8", "space_group": "P-4m2", "property": "orbital make-up of the electronic states", "method": {"name": "r²SCAN, with Löwdin's projections of the states", "program": "our DFT code", "known_error": "In our tests on 61 crystals, our DFT code and VASP agreed within 0.05 eV on a centre and 1 point on a share nine times in ten, but another choice of orbitals often changes a share by 10 to 60% of itself, and typically moves a centre by 0.1 eV, or by 0.3 for an early metal's d and 0.7 for a metal's p."}, "notes": ["Our DFT code projects the states on free atoms' orbitals, made orthogonal by Löwdin's method, and our own script averages over energy, so counts and shares are approximate.", "A shell's centre is the mean energy of the middle 80% of its filled states, over all its element's atoms, and its marks are the means around their 10% and 90% points. Its count includes its share of the bonds, so a formally empty shell has one too.", "Energies are from the Fermi level, and states are counted down to −12 eV, or −17 for Hf 5d and P 3p. A shell may have gaps between its marks, so its centre is a mean and needn't be a level. Weight in a distant band can pull a mark far out, and the centre too.", "Densities of states are of both spins, and are converged to about 5%, except beside narrow peaks and in dips. Those at the Fermi level are averaged over about 0.1 eV, so beside a steep edge they take in its tail.", "The rest of the states lies in shells that aren't named, such as most elements' outer s, or in no orbital, as between the atoms. Most metals' empty p shells aren't projected on, so their neighbours' counts and shares take in part of that weight.", "These states are calculated without spin–orbit coupling, which would split Hf 5d."], "values": {"filled_shells": {"Hf 5d": {"electrons_per_atom": 3.2, "centre_eV": -3.89, "lower_mark_eV": null, "upper_mark_eV": -0.7}, "Ni 3d": {"electrons_per_atom": 8.9, "centre_eV": -2.5, "lower_mark_eV": -4.8, "upper_mark_eV": -0.8}, "P 3p": {"electrons_per_atom": 3.6, "centre_eV": -4.65, "lower_mark_eV": -8.2, "upper_mark_eV": -1.6}}, "states_at_the_fermi_level_per_eV_per_atom": 0.28, "mean_states_per_eV_per_atom_in_ranges_from_the_fermi_level": {"−1.5 to 0 eV": 0.54, "−0.3 to 0 eV": 0.51, "0 to 0.3 eV": 0.29, "0 to 1.5 eV": 0.27}, "shares_at_the_fermi_level_percent": {"P 3p": 38, "Ni 3d": 27, "Hf 5d": 22, "the rest": 12}, "states_at_the_fermi_level_per_eV_per_atom_of_its_element": {"Hf 5d": 0.23, "Ni 3d": 0.38, "P 3p": 0.2}}, "structure": {"cell": {"a": 3.572, "c": 17.369}, "sites": [["Hf", "2g", 0, 0.5, 0.1373], ["Hf", "2g", 0, 0.5, 0.6278], ["Ni", "1a", 0, 0, 0], ["Ni", "1b", 0.5, 0.5, 0], ["Ni", "1c", 0.5, 0.5, 0.5], ["P", "2e", 0, 0, 0.2545], ["P", "2f", 0.5, 0.5, 0.2544], ["P", "2g", 0, 0.5, 0.4282], ["P", "2g", 0, 0.5, 0.9198]], "relaxed_in": "r²SCAN", "starting_structure": "a calculated one, made by putting other elements into a structure from the Materials Project or the Crystallography Open Database and relaxing it with the learned potential PET-OMat"}, "ground_state": {"method": "r²SCAN", "program": "our DFT code", "energy_above_hull_meV_per_atom": 34, "magnetic_order": "none"}, "notes_on_the_results": {"notes": ["Part of Hf 5d lies far down, among the s bands, which pull its lower mark down to −10.2 eV, so that isn't given as a value.", "Within 1.5 eV of the Fermi level the density of states, per eV and atom and averaged over about 0.1 eV, is highest (0.87) at the lower end of that range. Within 1.5 eV of the Fermi level it is lowest (0.21) at +0.55 eV."]}, "run_times": {"this_property": ["Our DFT code, r²SCAN single point with density of states (15 atoms, 300 k-points, 1,296-point k-mesh for the density of states): 67 s on 16 vCPUs (AMD EPYC)."]}}